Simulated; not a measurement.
{"formula": "C10H12S4", "space_group": "P-1", "property": "spin–orbit splittings at the band edges", "method": {"name": "r²SCAN with spin–orbit coupling", "program": "dft", "known_error": "In our tests on 11 semiconductors with no atom heavier than tellurium, r²SCAN's split-off energies were typically 5% under the measured ones (in Carrier and Wei, arXiv:cond-mat/0403409), while its gaps are usually too narrow, and its spin splittings have had only one test against measurement (Sakano et al., arXiv:1205.3005)."}, "notes": ["The bands, and so the gap, were made self-consistent with spin–orbit coupling, with no atom moved.", "The crystal has an inversion, which with time reversal keeps every level twofold, so no band's spins are split.", "Coordinates of k are in the reciprocal axes of the conventional cell.", "The remaining notes are on the crystal's structure and ground state.", "In a crystal of molecules, the gap in r²SCAN+rVV10 was typically 35 to 45% narrower than by G₀W₀ in our tests."], "values": {"r²SCAN_gap_without_the_coupling_eV": 2.15, "r²SCAN_gap_with_the_coupling_eV": 2.15, "valence_top_at": "Γ", "conduction_bottom_at": "near k = (0.02, 0.04, 0.1)", "valence_spin_splitting_meV": 0, "valence_spin_splitting_coefficient_α_eV_Å": 0, "conduction_spin_splitting_meV": 0, "conduction_spin_splitting_coefficient_α_eV_Å": 0}, "structure": {"cell": {"a": 5.963, "b": 6.28, "c": 7.767, "alpha": 107.12, "beta": 100.11, "gamma": 95.57}, "sites": [["C", "2i", 0.0151, 0.1132, 0.0298], ["C", "2i", 0.2671, 0.7652, 0.5774], ["C", "2i", 0.3129, 0.1916, 0.6901], ["C", "2i", 0.3878, 0.0084, 0.1884], ["C", "2i", 0.4097, 0.984, 0.7003], ["H", "2i", 0.2297, 0.7662, 0.4344], ["H", "2i", 0.1413, 0.1862, 0.7224], ["H", "2i", 0.1007, 0.7403, 0.616], ["H", "2i", 0.4191, 0.3471, 0.785], ["H", "2i", 0.3501, 0.6186, 0.5803], ["H", "2i", 0.2915, 0.2012, 0.5496], ["S", "2i", 0.2097, 0.753, 0.0405], ["S", "2i", 0.2774, 0.2568, 0.1726]], "relaxed_in": "r²SCAN+rVV10", "starting_structure": "a measured one from the Crystallography Open Database"}, "ground_state": {"method": "r²SCAN+rVV10", "program": "dft", "energy_above_hull_meV_per_atom": 165, "magnetic_order": "none"}, "notes_on_the_results": {"notes": ["Without the coupling, neither edge is a threefold level that lies clear of the other bands, so no split-off energy is given.", "The remaining notes are on the crystal's structure and ground state.", "Its volume ends 8% smaller than in the measured structure from which it began. The calculation leaves out thermal and zero-point expansion."]}, "run_times": {"this_property": ["r²SCAN single point, 2 runs (26 atoms): 10 s (45 k-points) and 12 s (160 k-points) on 16 vCPUs (Intel Xeon).", "r²SCAN single point with band energies, 2 runs (26 atoms, 45 k-points): 6 s (bands at 179 k-points) and 7 s (bands at 8 k-points) on 16 vCPUs.", "r²SCAN+SOC single point with band energies (26 atoms, 45 k-points, with a search for the band edges over many further k-points): 16 s on 16 vCPUs (Intel Xeon).", "Together these used 14 vCPU-minutes."]}}